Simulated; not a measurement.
{"formula": "LuPb3", "space_group": "Pm-3m", "property": "electric field gradients and quadrupole couplings", "method": {"name": "r²SCAN", "program": "dft", "known_error": "In our tests on 74 crystals, 83 quadrupole couplings of various elements lay typically 10% from the measured ones, and within 25% four times in five, though small ones can be far off."}, "notes": ["The gradients are for atoms at rest. Vzz is the tensor's principal value of largest size.", "Spin–orbit coupling is left out, which can move the gradients at and beside Lu and Pb. In our tests it moved some heavy elements' by next to nothing, and Bi's in Bi₂Se₃ by over half.", "We haven't compared a gradient at Pb with measurement, so the known error doesn't cover it.", "The remaining notes are on the crystal's structure and ground state.", "The measured crystal that matches it was made under high pressure, and may be only metastable at normal pressure."], "values": {"sites": {"Lu": {"Vzz_1e21_V_per_m2": 0.0}, "Pb": {"Vzz_1e21_V_per_m2": 34.3, "asymmetry": 0.0, "Vzz_axis": "along ⟨100⟩"}}}, "structure": {"cell": {"a": 4.826}, "sites": [["Lu", "1a", 0, 0, 0], ["Pb", "3c", 0, 0.5, 0.5]], "relaxed_in": "r²SCAN", "starting_structure": "a measured one from the Crystallography Open Database"}, "ground_state": {"method": "r²SCAN", "program": "dft", "energy_above_hull_meV_per_atom": 42, "magnetic_order": "none"}, "notes_on_the_results": {"notes": ["Among the atoms of Pb, Vzz lies along 3 different directions.", "By Löwdin's projections, Pb's p orbital along the axis of Vzz holds 0.68 electrons, and the two across it 0.90 each on average. These counts move charge from anions to cations, so they compare only between sites with like neighbours, and to about 0.03 electron. In our tests such counts followed large changes of a gradient, but not always those of about 10%."]}, "run_times": {"this_property": ["r²SCAN single point with electric field gradients, 2 runs (4 atoms): 15 s (3,456 k-points) and 31 s (9,826 k-points) on 4 vCPUs (AMD EPYC).", "r²SCAN single point (4 atoms, 2,048 k-points): 13 s on 4 vCPUs (AMD EPYC).", "Together these used 3.9 vCPU-minutes."]}}